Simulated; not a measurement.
{"series": "Ni(cyclo[CCHCHCHCH])(Cp)* (Cp is cyclopentadienyl, C5H5), on the clean faces of conductors", "what_changes": "the face", "about": "These values are gathered from the members' own records, and the series may have further members that aren't given here. A pair of members is compared in the methods that have both. The methods disagree on it if two put it in opposite orders, each by more than any stated margin, and it's otherwise too close to tell if one is within that margin. Signs are counted likewise. A percentage is null where the mean size is within the margin. Agreement between methods doesn't show that they're right.", "quantities": [{"quantity": "the energy of Ni(solid) + 10 CH4(g) → Ni(cyclo[CCHCHCHCH])(Cp)* + 15.5 H2(g), in eV", "methods_and_checks": ["Plane-wave PAW DFT. rev-vdW-DF2 made the structures and vibrations, from starts that learned potentials proposed, and r²SCAN+rVV10, optB88-vdW and RPBE are single points on those structures. optB88-vdW is close kin to rev-vdW-DF2, so their agreement shows little, and RPBE has no dispersion, so it binds large fragments too weakly. A star marks what is adsorbed. Each fragment is alone in its cell on a clean face, where a film that grows is crowded and rough. Energies are electronic, with no zero-point energy unless they say so. Against 9 binding energies of H, O and small molecules on Ru, Rh and Ir, derived from measurements, the mean absolute error was 0.33 eV (29% of the mean size) in rev-vdW-DF2, 0.49 (43%) in r²SCAN+rVV10, 0.33 (29%) in optB88-vdW and 0.29 (25%) in RPBE. In rev-vdW-DF2, all of them were too strong. RPBE's error is mostly that of NH₃ and two alkanes, which it binds too weakly or not at all. In rev-vdW-DF2, 7 differences between them of over 0.2 eV (0.61 on average) were 25% off, and 100% had the right sign. So rev-vdW-DF2 missed our pass mark (0.2 eV and 25%, with differences under 50% off and 85% right in sign). Trends between faces are barely tested. No measured case had a halogen, a precursor or a large ligand, or was on Mo or a compound. In all 26 whole reactions that were checked against tabulated enthalpies (of metal halides, carbonyls and RuO₄), all four methods put the way from the gaseous precursor to the film too far uphill, by a mean 1.6 to 1.9 eV a molecule (47% to 57% of the mean size). Their spread doesn't show this error, and how it's shared among the steps is unknown."], "members": [{"member": "Ni(111)", "note": "It has a ring that lies on the slab, and holds its Ni by only one carbon, so it's well on the way to splitting.", "rev-vdW-DF2": 9.84, "r²SCAN+rVV10": 11.05, "optB88-vdW": 9.9, "RPBE": 13.18}, {"member": "NiAl(110)", "note": "It has a ring that lies on the slab, and holds its Ni by only one carbon, so it's well on the way to splitting.", "rev-vdW-DF2": 11.06, "r²SCAN+rVV10": 12.33, "optB88-vdW": 11.11, "RPBE": 14.01}, {"member": "NiSi(010)", "note": "It has a ring that lies on the slab, and holds its Ni by only one carbon, so it's well on the way to splitting. ", "rev-vdW-DF2": 9.48, "r²SCAN+rVV10": 10.61, "optB88-vdW": 9.64, "RPBE": 12.25}, {"member": "NiSi(111)", "rev-vdW-DF2": 9.81, "r²SCAN+rVV10": 11.07, "optB88-vdW": 9.71, "RPBE": 12.62}, {"member": "NiSi₂(111)", "rev-vdW-DF2": 10.98, "r²SCAN+rVV10": 12.36, "optB88-vdW": 10.81, "RPBE": 13.57}, {"member": "Ni₂Al₃(10-11)", "rev-vdW-DF2": 9.04, "r²SCAN+rVV10": 10.46, "optB88-vdW": 8.91, "RPBE": 11.67}, {"member": "δ-Ni₂Si(100)", "note": "It has a ring that lies on the slab, and holds its Ni by only one carbon, so it's well on the way to splitting.", "rev-vdW-DF2": 9.09, "r²SCAN+rVV10": 10.28, "optB88-vdW": 9.31, "RPBE": 12.36}], "agreement": {"margin": 0.05, "all methods but RPBE": {"on_each_member's_sign": {"agree": 7, "disagree": 0}, "on_each_pair's_order": {"agree": 18, "disagree": 1, "too_close_to_tell": 2}}, "all methods": {"on_each_member's_sign": {"agree": 7, "disagree": 0}, "on_each_pair's_order": {"agree": 17, "disagree": 2, "too_close_to_tell": 2}}, "r²SCAN+rVV10 against rev-vdW-DF2": {"on_each_member's_sign": {"agree": 7, "disagree": 0}, "on_each_pair's_order": {"agree": 18, "disagree": 0, "too_close_to_tell": 3}, "mean_difference": 1.27, "mean_absolute_difference_as_percent_of_the_mean_size": 12.8, "mean_absolute_difference_in_changes_between_members_as_percent_of_their_mean_size": 12.8}, "optB88-vdW against rev-vdW-DF2": {"on_each_member's_sign": {"agree": 7, "disagree": 0}, "on_each_pair's_order": {"agree": 19, "disagree": 0, "too_close_to_tell": 2}, "mean_difference": 0.0129, "mean_absolute_difference_as_percent_of_the_mean_size": 1.3, "mean_absolute_difference_in_changes_between_members_as_percent_of_their_mean_size": 18.7}, "RPBE against rev-vdW-DF2": {"on_each_member's_sign": {"agree": 7, "disagree": 0}, "on_each_pair's_order": {"agree": 18, "disagree": 1, "too_close_to_tell": 2}, "mean_difference": 2.91, "mean_absolute_difference_as_percent_of_the_mean_size": 29.4, "mean_absolute_difference_in_changes_between_members_as_percent_of_their_mean_size": 36.4}}}]}